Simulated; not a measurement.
{"formula": "Zr(NH3)F4", "space_group": "P-1", "property": "refractive index and optical absorption", "method": {"name": "r²SCAN+rVV10 by independent particles, moved to HSE06's gap, without excitons, local fields, phonons or spin–orbit coupling", "program": "dft", "known_error": "In our tests on 54 crystals with direct gaps over 1.2 eV, it missed the refractive index measured below the gap by 3% on average, while Abbe numbers were about a quarter too high, and absorption near the edge was often only half the measured."}, "notes": ["Local fields would lower the index and the absorption most for light polarised perpendicular to its layers. In our tests on four layered semiconductors, that index less the one within the layers was 0.2 to 0.6 too high, so a large birefringence may be half the real one, and a small one many times too small or of the wrong sign.", "The onsets rest on HSE06's gap, which is too narrow in such halides, and leave out excitons, which lower a real edge and so take back part of that error. In our tests on five, that gap lay from 1.5 eV under the measured edge of absorption to 0.3 above it.", "The remaining notes are on the crystal's structure and ground state.", "The gap in r²SCAN+rVV10 is typically 20 to 30% too narrow, by our tests."], "structure": {"cell": {"a": 5.957, "b": 7.935, "c": 8.532, "alpha": 106.66, "beta": 104.86, "gamma": 106.31}, "sites": [["Zr", "2i", 0.2171, 0.2888, 0.3714], ["Zr", "2i", 0.2412, 0.7856, 0.3365], ["N", "2i", 0.17, 0.3559, 0.8722], ["N", "2i", 0.2009, 0.8551, 0.821], ["H", "2i", 0.1917, 0.29, 0.9585], ["H", "2i", 0.2142, 0.8865, 0.948], ["H", "2i", 0.2169, 0.4961, 0.9448], ["H", "2i", 0.3008, 0.7722, 0.796], ["H", "2i", 0.2944, 0.3458, 0.8109], ["H", "2i", 0.2919, 0.9774, 0.8097], ["F", "2i", 0.01, 0.7053, 0.4751], ["F", "2i", 0.0912, 0.9949, 0.342], ["F", "2i", 0.1418, 0.4835, 0.2624], ["F", "2i", 0.2485, 0.1699, 0.1448], ["F", "2i", 0.2889, 0.7434, 0.1099], ["F", "2i", 0.3936, 0.5733, 0.5839], ["F", "2i", 0.4239, 0.2676, 0.6053], ["F", "2i", 0.453, 0.951, 0.6108]], "relaxed_in": "r²SCAN+rVV10", "starting_structure": "a calculated one from the Materials Project"}, "values": {"refractive_index_at_long_wavelengths": 1.58, "electronic_permittivity": 2.51, "refractive_index_at_589_nm": 1.6, "refractive_index_at_589_nm_by_polarisation": {"at 7° from b": 1.57, "at 19° from a": 1.6, "nearly perpendicular to the ab plane": 1.62}, "birefringence_at_long_wavelengths": 0.049, "birefringence_at_589_nm": 0.052, "abbe_number": 71, "onset_of_direct_absorption_at_1_per_μm_eV": 7.19, "onset_above_band_gap_eV": 0.38, "onset_of_direct_absorption_at_10_per_μm_eV": 8.3, "direct_absorption_at_589_nm_per_μm": 0, "efficiency_of_an_ideal_solar_cell_0.5_μm_thick_by_direct_absorption_percent": 0.0}, "ground_state": {"method": "r²SCAN+rVV10", "program": "dft", "energy_above_hull_meV_per_atom": 0, "magnetic_order": "none"}, "notes_on_the_results": {"notes": ["Every transition is moved up by 1.34 eV, which makes the least direct gap 7.00 eV, as in HSE06. The band gap in HSE06 is 6.81 eV, and without phonons nothing is absorbed between the two.", "The transition across r²SCAN+rVV10's least direct gap, at Γ, is weak: its Kane energy 2|p|²/m is 0.02 eV, as a mean over polarisations. The first transition at that point whose mean Kane energy is 1 eV or more lies 1.92 eV higher.", "Some polarisation reaches 1 per μm at 7.09 eV, and at 7.30 eV all of them do, a spread of 0.20 eV. The first polarisation lies at 27° from c and the last at 36° from b, 76° apart.", "Up to 14 eV, the mean ε₂, smoothed, has peaks of 0.22 at 7.5 eV, 2.8 at 9.9 eV and 3.5 at 11.9 eV."]}, "run_times": {"this_property": ["HSE06 single point with band energies (36 atoms, 16 k-points, bands at 4 k-points): 26 s on 16 vCPUs (AMD EPYC).", "r²SCAN+rVV10 single point with independent-particle optics, 2 runs (36 atoms, 60 k-points): 38 s (1 k-point for the optics, 83 empty bands) and 5.0 min (111 empty bands) on 16 vCPUs (AMD EPYC).", "Together these used 98 vCPU-minutes."]}}